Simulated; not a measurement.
{"property": "adsorption energy", "adsorbate": "BCl3", "adsorbate_name": "boron trichloride", "adsorbate_formula": "BCl3", "surface": "Ru(0001), with a full layer of H in fcc hollows", "series": ["Adsorption of chlorinating gases on Ru(0001), with a full layer of H in fcc hollows, changing the gas", "Adsorption of compounds of B on Ru(0001), with a full layer of H in fcc hollows, changing the ligands", "Adsorption of the compounds MCl3 on Ru(0001), with a full layer of H in fcc hollows, changing the central atom M", "Adsorption of BCl3 on Ru(0001), changing how the surface is ended"], "definition": "The energy of the slab with one adsorbate, less those of the relaxed clean slab and the free adsorbate, so that a negative one means binding. It has no zero-point, thermal or spin–orbit term.", "method": "Plane-wave PAW DFT, with a dipole correction and Gaussian smearing of 0.2 eV, extrapolated to none. r²SCAN+rVV10 relaxed the slabs at a cutoff of 570 eV with a shifted 2×2 mesh, and their energies are single points with a shifted 3×3 mesh. rev-vdW-DF2 and vdW-DF2 each relaxed the lowest structure and its references again, with no search of its own (so a looser form may be lower in it) and with the slab scaled to its own lattice, at 510 eV (570 for vdW-DF2). The free adsorbate is in a box, at Γ with 0.01 eV of smearing. The DFT code's cutoffs are the middle of a smooth edge, and its single points have its search for lower electronic states. The slab's runs have no spin.", "slab": "The slab was cut from the bulk crystal, with 4 atomic layers. The lowest 2 are held at the bulk's places. Its cell has 64 Ru and 16 H, and one adsorbate on one side, which is 0.99 per nm².", "search": "The learned potential PET-MAD with D3 and another learned potential proposed poses from 208 starts and 48 further moves. DFT took a few steps in 10 trials, and went on to relax 4. The search was for the whole molecule, and didn't look for its reactions, whose products may lie much lower. Starts were put in contact, so a barrier may lie between the gas and a structure here.", "known_errors": "This sort of face wasn't checked against measurements. On others r²SCAN+rVV10 mostly bound small adsorbates too strongly, with mean errors of 23% for atoms, radicals and CO on bare metals, 31% for other molecules there and 41% on bare conducting compounds. Against the RPA on its own structures, on Cu, Ru, Mo and TiN, r²SCAN+rVV10 bound molecules more strongly by 0.42 eV on average (44%, in 38 cases), and atoms and radicals by 0.45 eV (12%, in 17). rev-vdW-DF2 did so by 21% and 13%. In 70 random cases, two searches that were at least as thorough as this one differed by over 0.05 eV in five (by up to 1.2 eV, or about 50%), and in a sixth only one of them found a minimum with the molecule whole. So a lower structure is missed in a few per cent or more. In 25 cases, 1.3 to 2 times the area moved the energy by 0.02 eV on average (1%), and 0.19 at most. On ten metallic faces two more held layers moved CO's and O's energies by 0.06 eV on average (2%), and by 0.13 at most.", "adsorption_energy_eV": {"r²SCAN+rVV10": -0.41, "rev-vdW-DF2": -0.35, "vdW-DF2": -0.35}, "agreement": "The 3 functionals agree on the sign. They span 0.06 eV, or 15% of r²SCAN+rVV10's value.", "in_r²SCAN+rVV10": {"geometry": {"about": "A bond here is a distance within 0.4 Å of the sum of two covalent radii, or 0.3 Å with H.", "binding": "No atom of it is within bonding distance of the surface, and it has no ordinary hydrogen bond.", "pair_that_comes_nearest_to_a_bond_ang": {"adsorbate Cl to surface Ru": 3.92}, "height_of_its_lowest_B_over_the_outermost_Ru_ang": 3.92, "its_most_changed_bonds_free_and_adsorbed_ang": {"B–Cl": [[1.739, 1.74], [1.739, 1.74], [1.739, 1.74]]}, "largest_move_in_the_slab_but_for_H_ang": {"Ru": 0.0}, "shortest_distance_to_its_periodic_images_ang": 7.77}, "parts_of_the_energy_eV": {"straining_the_slab": 0.0, "straining_the_adsorbate": 0.0, "joining_the_two_in_those_shapes": -0.41}, "rVV10's_term_within_the_whole_eV": -0.32, "bader_charges_e": {"net_on_the_adsorbate's_atoms": -0.01}, "dipole_of_the_free_adsorbate_debye": 0.0, "work_function_clean_and_covered_eV": [5.08, 5.0], "d_band_centre_of_the_clean_site_from_the_fermi_level_eV": {"Ru": -1.82}, "vibrations": {"about": "Harmonic and unscaled. The slab is fixed. Modes against the surface are rough, and those under 100 cm⁻¹ aren't listed.", "free_per_cm": [956, 953, 471, 455, 254, 254], "adsorbed_per_cm": [941, 941, 469, 440, 253, 253], "change_of_zero_point_energy_on_adsorption_eV": 0.01}, "structure": {"about": "In Å, from the slab's nearest atom, with z along the outward normal.", "cell_ang": [[10.788, 0.0, 0.0], [-5.394, 9.343, 0.0], [0.0, 0.0, 28.0]], "adsorbate": ["B 0.00 -3.05 2.89", "Cl 1.49 -3.95 2.89", "Cl -1.52 -3.90 2.89", "Cl 0.03 -1.31 2.89"], "nearest_atoms_of_the_slab": ["H 0.00 0.00 0.00", "H 2.71 -4.69 0.00", "H -2.70 -4.69 0.00", "H 1.35 -2.34 0.00", "H -1.35 -2.34 0.00", "H 0.00 -4.69 0.00", "Ru -1.35 -3.90 -1.03", "Ru 1.34 -3.90 -1.03", "Ru 0.00 -1.57 -1.03", "H -4.04 -2.35 0.01"]}}, "as_the_other_functionals_relaxed_it": {"rev-vdW-DF2": {"lattice_longer_by_percent": 0.5, "distance_from_its_Cl_to_Ru_ang": 3.99}, "vdW-DF2": {"lattice_longer_by_percent": 3.6, "distance_from_its_Cl_to_Ru_ang": 4.11}}, "orbital_levels_from_the_vacuum_eV": {"about": "An empty level within 1.2 eV of the vacuum is left out.", "r²SCAN+rVV10": {"free_adsorbate": {"highest_filled": -8.0, "lowest_empty": -2.4}}}, "runs_below": "They are those on the slab with its adsorbate, and any that ran out of memory. The references' had like inputs, and are left out with their warnings. The first steps were stopped after six on purpose, which the DFT code can call a failure.", "run_times": ["relaxations with a learned potential, and not DFT (84 atoms): 15 s on one shared H100.", "search for poses with the learned potential PET-MAD-S 1.6.0 and D3 (84 atoms): 500 s on 16 vCPUs (Intel Xeon).", "r²SCAN+rVV10 first steps from several poses in the DFT code, 3 runs (84 atoms): 322 to 870 s each on 8 vCPUs (AMD EPYC).", "r²SCAN+rVV10 relaxation, 4 runs (84 atoms): 63 to 100 s each on 8 vCPUs (AMD EPYC).", "r²SCAN+rVV10 forces at displaced structures, for vibrations, in the DFT code (84 atoms): 2,121 s on 8 vCPUs (AMD EPYC).", "r²SCAN+rVV10 single point, 4 runs (84 atoms): 259 to 330 s each on 8 vCPUs (AMD EPYC).", "rev-vdW-DF2 relaxation (84 atoms): 158 s on 8 vCPUs (AMD EPYC).", "rev-vdW-DF2 single point (84 atoms): 80 s on 8 vCPUs (AMD EPYC).", "vdW-DF2 relaxation (84 atoms): 171 s on 8 vCPUs (AMD EPYC).", "vdW-DF2 single point (84 atoms): 67 s on 8 vCPUs (AMD EPYC)."]}